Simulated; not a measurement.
{"formula": "Mn2TaSi", "space_group": "Fm-3m", "property": "relaxed structure and formation energy", "method": {"name": "r²SCAN", "program": "dft", "known_error": "On magnetic metals in our tests, it missed measured formation enthalpies by 0.08 eV per atom and volumes by 2% on average. Its competing phases and elements may have used any of our builds. Put on one zero, their energies agreed within 0.13 meV per atom in nine of ten, but about one magnetic run in fifty ended in another state."}, "notes": ["A learned potential took the relaxation's first steps, and DFT finished it. No distortion of lower symmetry was looked for, except any that an order of spins or orbitals brings, so the crystal may be unstable against one.", "The values with spin–orbit coupling rest on a further run, with no atom moved and the spins started along c. All the others leave it out.", "The hull is built from a list of measured and predicted phases of these elements, in the same method. Most of those were relaxed by a learned potential and then loosely by DFT, which in a few left the potential's cell as it was.", "In our tests the cohesive energies of 22 transition metals missed by 0.4 eV per atom on average, and a compound carries its elements' errors in proportion.", "The states at the Fermi level are averaged over about 0.1 eV.", "Our list of phases has no other structure of this formula, so none was compared.", "r²SCAN can give a metal moments that are too large, or that the real one lacks, and can choose the wrong order."], "values": {"formation_energy_eV_per_atom": -0.265, "energy_above_hull_meV_per_atom": 171, "cohesive_energy_eV_per_atom": 5.04, "band_gap_eV": 0.0, "states_at_fermi_level_per_eV_per_atom": 0.67, "unenhanced_sommerfeld_coefficient_mJ_per_K2_per_mol_of_atoms": 1.57, "density_g_per_cm3": 10.69, "volume_Å3_per_atom": 12.38, "magnetic_order": "ferromagnetic", "kind_of_order_is_decided_in_this_method": true, "net_moment_μB_per_formula_unit": 1.0, "formation_energy_with_spin_orbit_eV_per_atom": -0.268, "band_gap_with_spin_orbit_eV": 0.0, "states_at_fermi_level_with_spin_orbit_per_eV_per_atom": 0.66, "dimensions_of_bonding": 3, "is_polar": false, "nearest_neighbours_Å": {"Mn–Si": 2.52, "Mn–Ta": 2.52}, "neighbours": {"Mn": "4 Ta at 2.52 Å, 4 Si at 2.52 Å and 6 Mn at 2.91 Å", "Ta": "8 Mn at 2.52 Å and 6 Si at 2.91 Å", "Si": "8 Mn at 2.52 Å and 6 Ta at 2.91 Å"}, "lowest_mixture_of_other_formulas": [{"formula": "TaMnSi", "space_group": "Pnma", "share_of_atoms": 0.75, "formation_energy_eV_per_atom": -0.581, "structure_is_by_analogy": true}, {"formula": "Mn", "share_of_atoms": 0.25}], "energy_above_that_mixture_meV_per_atom": 171}, "structure": {"cell": {"a": 5.83}, "sites": [["Mn", "8c", 0.25, 0.25, 0.25], ["Ta", "4a", 0, 0, 0], ["Si", "4b", 0.5, 0.5, 0.5]], "relaxed_in": "r²SCAN", "before_relaxation": {"source": "a calculated one from the Alexandria database", "space_group": "Fm-3m", "cell": {"a": 5.873}, "sites": [["Mn", "8c", 0.25, 0.25, 0.25], ["Ta", "4a", 0, 0, 0], ["Si", "4b", 0.5, 0.5, 0.5]]}}, "notes_on_the_results": {"notes": ["The formation energy is relative to antiferromagnetic δ-Mn (lower in r²SCAN than its usual form), bcc Ta and diamond Si.", "The relaxed crystal is itself among the listed phases, one built by analogy."]}, "run_times": {"relaxation_and_ground_state": ["The learned potential PET-OMat, first guess at the structure, which DFT may not use (4 atoms): 13 s on 4 vCPUs (AMD EPYC).", "r²SCAN single point, 10 runs: from 4 s (4 atoms, 9×9×9 k-mesh, light settings) to 25 s (8 atoms, 864 k-points, spin-polarised) on 4 vCPUs (AMD EPYC), summing to 1.9 min.", "r²SCAN single point (16 atoms, 1,024 k-points, spin-polarised): 26 s on 16 vCPUs (AMD EPYC).", "r²SCAN relaxation (4 atoms, 9×9×9 k-mesh, spin-polarised, 5 steps): 11 s on 4 vCPUs (AMD EPYC).", "r²SCAN relaxation, 3 runs (spin-polarised): from 7 s (4 atoms, 16×16×16 k-mesh, 4 steps) to 31 s (16 atoms, 196 k-points, 5 steps) on 16 vCPUs (AMD EPYC), summing to 55 s.", "r²SCAN single point, 6 runs (spin-polarised, light settings): from 4 s (4 atoms, 8×8×8 k-mesh) to 39 s (8 atoms, 432 k-points) on 4 vCPUs (AMD EPYC), summing to 2.0 min.", "r²SCAN single point with band energies, 2 runs (4 atoms, 16×16×16 k-mesh, spin-polarised): 12 s (bands at 5 k-points) and 13 s (bands at 145 k-points) on 4 vCPUs (AMD EPYC).", "r²SCAN single point with density of states (4 atoms, 14×14×14 k-mesh, spin-polarised): 10 s on 4 vCPUs (AMD EPYC).", "r²SCAN+SOC single point with density of states (4 atoms, 14×14×14 k-mesh): 15 s on 16 vCPUs (AMD EPYC).", "Together these used 45 vCPU-minutes."]}}